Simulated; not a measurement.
{"formula": "BiScO3", "space_group": "C2/m", "property": "large polarons", "method": {"name": "r²SCAN, by Fröhlich's model and Feynman's solution of it, from the band masses, the Born charges and the vibrations at Γ", "program": "dft", "known_error": "In our tests on six simple semiconductors and halides, the electrons' coupling lay within 20% of the value that follows from measurements in five (listed by Devreese, arXiv:cond-mat/0004497) and was half of it in CuCl (whose measured phonon we took from memory), and holes, edges of d or f bands and compounds of Pb, Bi or Po weren't tested."}, "notes": ["Spin–orbit coupling is left out. Where an edge is made of the levels of Bi, other than s levels, it can change that carrier's mass severalfold, and the other values change with the mass.", "Masses are in electron masses, at the polar phonons' energy from each band edge, and α is the Fröhlich coupling. The model leaves out short-range forces, which can trap a carrier whatever its α.", "Here k is in the reciprocal vectors of the cell that is given.", "The remaining notes are on the crystal's structure and ground state.", "With spin–orbit coupling a gap in r²SCAN is usually too narrow, so it needn't be nearer the real one than the gap without."], "caution": "Some of these results are doubtful; see the notes after them.", "structure": {"cell": {"a": 11.039, "b": 3.971, "c": 6.573, "beta": 97.07}, "sites": [["Bi", "4i", 0.124, 0, 0.3504], ["Sc", "4i", 0.3658, 0, 0.0815], ["O", "4i", 0.1651, 0, 0.0093], ["O", "4i", 0.3167, 0, 0.3782], ["O", "4i", 0.4475, 0, 0.8021]], "relaxed_in": "r²SCAN", "starting_structure": "a calculated one from the Alexandria database"}, "values": {"electron_frohlich_coupling": null, "electron_polaron_binding_meV": null, "electron_polaron_mass_m_e": null, "hole_frohlich_coupling": null, "hole_polaron_binding_meV": null, "hole_polaron_mass_m_e": null, "mean_longitudinal_polar_phonon_meV": null}, "ground_state": {"method": "r²SCAN", "program": "dft", "energy_above_hull_meV_per_atom": 38, "magnetic_order": "none"}, "notes_on_the_results": {"notes": ["A vibration at Γ is imaginary, at 44i cm⁻¹, so the crystal would distort. That vibration's kinetic energy is 82% Bi and 18% O.", "ε∞ is 5.21. What follows is for the undistorted crystal, and leaves out any vibration that stays imaginary with the long wave's own field. By the others, 1/ε∞ − 1/ε₀, as a mean over directions, is 0.150. The longitudinal polar modes that screen most lie between 24 and 78 meV. One mean stands for them only roughly. Of all this, only ε∞ counts as a value.", "Electrons, at a point near k = (0.84, 0, 0.43): the conductivity mass is 0.95, and α uses ⟨√m⟩² = 1.0. Summed over the polar modes, α is 2.36, and with a mean phonon of 60 meV the length √(ħ/2mω) is 7.8 Å. The polaron is bound by 146 meV, and its mass is 1.6. By direction and band, the masses run from about 0.61 to 2.4 or more, so one mass stands for them only roughly. None of these numbers for the electrons counts as a value, since the crystal would distort.", "Holes, at a point near k = (0.07, 0.45, 0.01): the conductivity mass is 2.0, and α uses ⟨√m⟩² = 2.4. Summed over the polar modes, α is 3.53, and with a mean phonon of 60 meV the length √(ħ/2mω) is 5.1 Å. The polaron is bound by 225 meV, and its mass is 5.5. With the band's anisotropy, the coupling is taken to add to the polaron's mass as α = 4.18 would in a round band. By direction and band, the masses run from about 1.4 to 11 or more, so one mass stands for them only roughly. So heavy a carrier, with so short a length, may really be a small polaron, which this model doesn't describe. None of these numbers for the holes counts as a value, since the crystal would distort.", "The remaining notes are on the crystal's structure and ground state.", "Another structure of this formula, one from the Materials Project in space group C2/c, lies 13 meV per atom below the crystal.", "Without spin–orbit coupling, a wide gap in r²SCAN of an oxide of Bi is typically within about 10% of the measured edge of absorption."]}, "run_times": {"this_property": ["r²SCAN DFPT Γ-point phonons, permittivity and Born charges with their ground state (10 atoms, 72 k-points, further k-points of its own for the field's response): 28 s on 16 vCPUs (AMD EPYC).", "r²SCAN single point with band energies, 2 runs (10 atoms, 72 k-points): 5 s (bands at 196 k-points) and 8 s (bands at 393 k-points) on 16 vCPUs (AMD EPYC).", "r²SCAN single point with band energies, 2 runs (10 atoms, 72 k-points): 5 s (bands at 8 k-points) and 5 s (bands at 1 k-point) on 4 vCPUs (AMD EPYC).", "Together these used 12 vCPU-minutes."]}}